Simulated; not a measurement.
{"formula": "Li2FeSiO4", "space_group": "Pnma", "property": "effective masses", "method": {"name": "r²SCAN+U without spin–orbit coupling or phonons, as the bare bands' conductivity masses, averaged over each edge's carriers at 300 K", "program": "The DFT code and BoltzTraP2 26.3.1"}, "notes": ["A carrier's mass is the harmonic mean over directions.", "The distance to the next band is the least at one k-point, among the states within 0.1 eV of the edge.", "The masses are averaged over magnetic domains.", "The moments are held in their order, which a real crystal may have lost at 300 K. Another order, even of nearly the same energy, can halve or double a heavy mass.", "Values are capped at 50 mₑ. A heavier mass is only rough, and the interpolation's noise can make it far too light.", "These masses can depend strongly on the U, and with the same U two codes differed by a quarter in one of our tests. Real carriers in such a crystal may hop as small polarons, which are left out.", "The remaining notes are on the crystal's structure and ground state.", "In our tests on oxides, the gap in r²SCAN with a U missed measured ones by 0.5 eV on average, and was about as often too wide as too narrow.", "r²SCAN+U can choose the wrong magnetic order, or give one to a crystal that really has none."], "caution": "Some of these results are doubtful; see the notes after them.", "structure": {"cell": {"a": 10.585, "b": 6.304, "c": 5.025}, "sites": [["Li", "8d", 0.169, 0.0056, 0.2085], ["Fe", "4c", 0.4167, 0.25, 0.2978], ["Si", "4c", 0.0836, 0.25, 0.6955], ["O", "4c", 0.0912, 0.25, 0.3699], ["O", "4c", 0.435, 0.25, 0.7179], ["O", "8d", 0.1561, 0.0389, 0.8092]], "relaxed_in": "r²SCAN+U (U = 2.5 eV on Fe)", "starting_structure": "a calculated one from the Materials Project"}, "values": {"electron_mass_mₑ": 0.67, "electron_masses_by_direction_mₑ": {"along c": 0.6, "along a": 0.61, "along b": 0.85}, "electron_density_of_states_mass_mₑ": 0.65, "effective_density_of_conduction_states_at_300_K_per_cm3": 1.3e+19, "distance_to_the_next_conduction_band_of_its_spin_eV": 0.24, "hole_mass_mₑ": "over 50", "hole_masses_by_direction_mₑ": {"along a": "over 50", "along b": "over 50", "along c": "over 50"}, "hole_density_of_states_mass_mₑ": 28, "effective_density_of_valence_states_at_300_K_per_cm3": 3.7e+21, "distance_to_the_next_valence_band_of_its_spin_eV": 0.0}, "ground_state": {"method": "r²SCAN+U", "program": "dft", "energy_above_hull_meV_per_atom": 6, "magnetic_order": "antiferromagnetic"}, "notes_on_the_results": {"notes": ["Holes: 180 mₑ along a, 260 along b and 430 along c, with a harmonic mean of 260. Their density-of-states mass, with all bands and valleys, is 28.1 mₑ. At the edge's own wavevector, the next band of its spin lies 0.03 eV lower. Among the states within 0.1 eV of the edge, that vertical distance falls to zero.", "The magnetic cell is twice as large as the crystal's primitive cell. That folds the bands, so the next band can be the same one, brought from another wavevector.", "The remaining notes are on the crystal's structure and ground state.", "The crystal lies 6 meV per atom above another structure of this formula, one from the Materials Project in space group Pnma too but with its atoms arranged differently.", "The lowest calculated mixture of competing phases rests on the fitted energy of Fe, with which that metal's compounds are usually off by 0.1 eV for each of its atoms, and seldom by over 0.3. Alloys and other metal-rich compounds of Fe are left out in r²SCAN+U, and one of them might lower the mixture."], "on_the_method": {"known_error": "We have no test on magnets or on bands as narrow as its holes', whose masses depend strongly on the functional and the U, and whose real carriers often hop as small polarons."}}, "run_times": {"this_property": ["r²SCAN+U single point with band energies, 7 runs (64 atoms, 60 k-points, spin-polarised): from 64 s (bands at 36 k-points) to 4.2 min (bands at 160 k-points) on 16 vCPUs (AMD EPYC), summing to 19 min.", "BoltzTraP2, band interpolation and Boltzmann transport (64 atoms, 20 bands, 234 irreducible k-points): 5 s on 4 vCPUs (AMD EPYC).", "Together these used 5.1 vCPU-hours."]}}